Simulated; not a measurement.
{"formula": "AuInSn2", "space_group": "Cmcm", "property": "plasma frequency and Fermi velocity", "method": {"name": "r²SCAN", "program": "The DFT code and BoltzTraP2 26.3.1", "known_error": "In our tests on 28 metals, its plasma frequencies missed the measured ones by 13% in the median and were mostly too high, most of all in the magnets Fe and FeSn, at 1.7 and 2.6 times the measured."}, "notes": ["BoltzTraP2 interpolated the bands from 1224 irreducible k-points. The sums over the Fermi surface are at 300 K, without spin–orbit coupling. The plasma frequency is Drude's, unscreened. All electrons are taken to have one mean free path λ, which isn't calculated. Correlations that make electrons heavier are left out.", "The remaining notes are on the crystal's structure and ground state.", "r²SCAN puts grey tin, the reference for Sn, about 0.1 eV per atom too far below white tin, the metal (against the real difference in Mehl et al., arXiv:2010.07168). So a metal's formation energy can be about 0.1 eV too high for each Sn atom, as our fit to measured intermetallics also finds, with a wide scatter. That changes its energy above the hull only where elemental Sn is a competing phase."], "structure": {"cell": {"a": 4.226, "b": 13.094, "c": 7.319}, "sites": [["Au", "4c", 0, 0.1824, 0.25], ["In", "4c", 0, 0.9681, 0.25], ["Sn", "8f", 0, 0.3525, 0.4989]], "relaxed_in": "r²SCAN", "starting_structure": "a calculated one from the Alexandria database"}, "values": {"plasma_frequency_eV": 6.37, "rms_fermi_velocity_1e5_m_per_s": 9.98, "resistivity_times_mean_free_path_1e-16_ohm_m2": 12.6, "lowest_plasma_frequency_eV": 4.77, "highest_plasma_frequency_eV": 7.22, "resistivity_times_mean_free_path_along_best_axis_1e-16_ohm_m2": 10.3, "resistivity_times_mean_free_path_along_worst_axis_1e-16_ohm_m2": 21.0}, "ground_state": {"method": "r²SCAN", "program": "dft", "energy_above_hull_meV_per_atom": 108, "magnetic_order": "none"}, "notes_on_the_results": {"notes": ["The plasma frequency is 7.22 eV along c, 6.85 along a and 4.77 along b, with a root mean square of 6.37. On their own k-mesh, these sums have 0.40 states per eV and atom at the Fermi level.", "The resistivity times λ is 10.3 × 10⁻¹⁶ Ω m² along c, 10.7 along a and 21.0 along b, with a harmonic mean of 12.6."]}, "run_times": {"this_property": ["r²SCAN single point with band energies (8 atoms, 216 k-points, bands at 81 k-points): 22 s on 4 vCPUs (AMD EPYC).", "r²SCAN single point with band energies, 6 runs (8 atoms, 216 k-points): from 9 s (bands at 320 k-points) to 26 s (bands at 1,224 k-points) on 16 vCPUs (AMD EPYC), summing to 87 s.", "BoltzTraP2, band interpolation and Boltzmann transport, 4 runs (8 atoms, 7 bands): from 11 s (192 irreducible k-points) to 17 s (1,224 irreducible k-points) on 4 vCPUs (AMD EPYC), summing to 57 s.", "Together these used 28 vCPU-minutes."]}}